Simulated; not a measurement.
{"material": "amorphous Si₉₄Zn₆ oxide", "nominal_atomic_percent": {"O": 65.99, "Si": 31.97, "Zn": 2.04}, "how_its_cells_were_made": "The learned potential PET-MAD-S 1.6 cooled 6 melts of about 100 atoms (starting temperature 4400 to 4500 K) at 97 to 99 K/ps, with its pressure corrected to DFT's, to 45% of their starting temperature, and then to 300 K in a few ps. VASP, in r²SCAN+rVV10 without spin, then relaxed each glass's atoms and volume at 0 K. Springs kept the hot anions from pairing. So fast a quench leaves more disorder than a real glass has, and the composition may really crystallise or unmix.", "cells": 6, "density": {"method": "The volume that VASP's r²SCAN+rVV10 gave after the learned potential's quench.", "known_error": "It was 4% from the measured density (root mean square) in 45 oxide glasses and dense films.", "caution": "Some of these results are doubtful; see the notes after them.", "g_per_cm3": 2.33, "notes_on_the_results": {"caution": ["In cell 2, 10% of the volume lies over 2.2 Å from any atom, where another cell of this glass has 3%. Such holes can put the density, the conductivity and the dielectric constants far under a dense film's."]}}, "thermal_conductivity": {"method": "Calculated by the harmonic theory of Allen and Feldman, in r²SCAN+rVV10 without spin, by our plane-wave PAW DFT code. That relaxed each cell's atoms again at its volume, to 0.003 eV/Å, and found its force constants by perturbation theory, at 500 eV and Γ. They were interpolated to 4×4×4 wavevectors, with the long-ranged forces of the Born charges. A mode's diffusivity sums its couplings to the others by the heat flux, and we gave that sum's delta function a Gaussian's standard deviation of 1.5 meV, which is four spacings of the lower half of the modes. The modes have Bose–Einstein statistics, and the structure is frozen at every temperature. Anharmonicity, the long free paths of sound waves, any electrons' heat and a film's interfaces are left out.", "known_error": "It usually reads low, and it failed its check on films. For about 55 bulk oxide glasses at room temperature, it gave a median 0.8 of the measured value, and 0.65 to 1.1 for eight in ten. About a quarter of those were measured as diffusivities, which we multiplied by our own heat capacities. For 19 oxide and nitride films the median was 0.8 too, but that range was 0.5 to 1.6, and it predicted the changes between one laboratory's films no better than assuming none. In–Zn and In–Ga–Zn oxides read 0.45 to 0.75, and no oxide of Hf or Zr could be checked. Other temperatures are nearly unchecked, and the cold values can be much lower still, as Si₃N₄'s was at 100 K.", "numerical_tests": "In tests on three to fourteen oxide cells each, other k-points, a higher cutoff or HSE06 moved the value at 300 K by under 2%. Twice the atoms moved Al₂O₃'s by 2%, and SiO₂'s by −1 ± 8%. VASP's force constants, with our own sum, agreed within 3% in two cells.", "at_300_k_w_per_m_k": 0.889, "its_standard_error_over_the_cells": 0.03, "by_cell_at_300_k_w_per_m_k": {"1": 0.857, "2": 0.814, "3": 0.989, "4": 0.944, "5": 0.834, "6": 0.895}, "thermal_diffusivity_at_300_k_mm2_per_s": 0.536, "by_temperature_w_per_m_k": {"100 K": 0.442, "150 K": 0.613, "200 K": 0.734, "250 K": 0.822, "300 K": 0.889, "400 K": 0.982, "500 K": 1.04, "600 K": 1.08}}, "minimum_thermal_conductivity": {"method": "Cahill and Pohl's formula, for comparison, with the speeds of sound from Voigt's averages of VASP's r²SCAN+rVV10 elastic constants. For those a learned potential proposed how the ions follow a strain.", "known_error": "For about 75 oxides and nitrides, the value at 300 K was a median 1.0 times the measured one, and 0.7 to 1.6 for eight in ten. Such cells' Young's moduli average about a fifth under the measured ones, so the speeds are probably a tenth low.", "longitudinal_and_transverse_speeds_km_per_s": [5.52, 3.34], "at_300_k_w_per_m_k": 0.99, "at_high_temperature_w_per_m_k": 1.1}, "thermodynamics": {"method": "Our harmonic sums over the same r²SCAN+rVV10 modes of our DFT code, at constant volume.", "known_error": "They weren't checked against measurements. They leave out anharmonicity, expansion, the glass transition and the configurational entropy.", "heat_capacity_j_per_g_k": {"100 K": 0.259, "150 K": 0.403, "200 K": 0.524, "250 K": 0.626, "300 K": 0.713, "400 K": 0.846, "500 K": 0.937, "600 K": 1.0}, "vibrational_entropy_at_300_k_j_per_k_and_mole_of_atoms": 14.4, "zero_point_energy_mev_per_atom": 103.0}, "vibrations": {"method": "Our sums over the same harmonic r²SCAN+rVV10 modes and Allen–Feldman diffusivities of our DFT code, with the cells pooled. A participation ratio is 1 where all atoms share a mode's energy equally.", "known_error": "They weren't checked against measurements. In four cells of various glasses, VASP's wavenumbers agreed within about 5 cm⁻¹ (root mean square). So small a cell describes the lowest band poorly, and overstates a localised mode's participation ratio.", "columns": ["per cent of the modes", "their mean diffusivity in mm²/s", "per cent of the conductivity at 300 K", "their mean participation ratio at Γ", "per cent of the infrared intensity at Γ, by the Born charges of every cell"], "by_wavenumber_per_cm": {"0 to 100": [6.8, 0.896, 18.8, 0.36, 0.1], "100 to 200": [11.4, 0.777, 26.5, 0.48, 0.4], "200 to 300": [11.6, 0.618, 20.0, 0.48, 0.8], "300 to 400": [13.1, 0.471, 15.4, 0.49, 3.9], "400 to 500": [11.7, 0.328, 8.4, 0.45, 10.2], "500 to 600": [5.3, 0.278, 2.7, 0.38, 2.8], "600 to 700": [4.9, 0.39, 2.8, 0.39, 2.9], "700 to 800": [6.4, 0.325, 2.4, 0.32, 3.9], "800 to 900": [7.1, 0.175, 1.2, 0.24, 6.3], "900 to 1000": [3.0, 0.047, 0.1, 0.07, 10.0], "1000 to 1100": [9.0, 0.157, 0.7, 0.2, 43.2], "1100 to 1200": [7.0, 0.275, 0.7, 0.23, 11.4], "1200 to 1300": [2.7, 0.238, 0.2, 0.1, 4.1]}}, "dielectric_response": {"method": "Perturbation theory in r²SCAN+rVV10 by our DFT code, on a shifted 2×2×2 mesh, with the ions' part from the harmonic modes at Γ. One soft mode can dominate that part in a cell, so these are medians over every cell.", "known_error": "These weren't themselves checked against measurements. In 356 oxide cells both constants were a median 2% above those of a method in VASP, whose static constant erred by about 25% against measured oxides. That one was 1.6 to 1.8 times too high for five of nine films with much La or Zr, and only 0.4 to 0.6 of the four highest measured constants, those of Nb₂O₅, SrTa₂O₆, LaLuO₃ and a bismuth borate.", "electronic_dielectric_constant": 2.17, "static_dielectric_constant": 3.99, "mean_born_charges_e": {"O": -1.6, "Si": 3.19, "Zn": 1.77}}, "run_times": ["r²SCAN+rVV10 relaxation, perturbation theory with a field and Allen–Feldman sums in our DFT code, 6 runs (100 atoms): 414 to 707 s each on 16 vCPUs (AMD EPYC)."]}